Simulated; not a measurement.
{"formula": "Y4RhAl", "space_group": "F-43m", "property": "surface energy and work function", "of": {"face": "(1 0 0)", "terminations": ["2 Al, with Y at 0.20 Å beneath it as cut", "2 Rh, with 2 Y at 0.09 Å beneath it as cut"]}, "method": {"name": "r²SCAN on a slab", "program": "dft", "known_error": "In our r²SCAN tests, work functions were 0.2 eV too low on average and up to 0.7 (37 faces of 16 crystals), and five elements' mean surface energies within 21% of measurement; compounds' are untested."}, "notes": ["The surface stress is rough: in our test on one face of a metal, it went from 0.8 to 1.9 N/m with the mesh and the thickness.", "The slab's two sides differ, so its energy and stress are their means, and any pair of numbers is in the order of the terminations.", "The slab is bare and stoichiometric. A learned potential (PET-OMat) chose its cut and starting positions, from which r²SCAN relaxed it, with its middle held. A reconstruction may have been missed, and no other thickness was tried."], "structure": {"cell": {"a": 13.52}, "sites": [["Y", "16e", 0.1015, 0.1015, 0.1015], ["Y", "24f", 0.3126, 0, 0], ["Y", "24g", 0.5574, 0.25, 0.25], ["Rh", "16e", 0.8921, 0.8921, 0.8921], ["Al", "16e", 0.3275, 0.3275, 0.3275]], "relaxed_in": "r²SCAN", "starting_structure": "a calculated one from the Materials Cloud three-dimensional crystals database, as copied in the data set Massive Atomic Diversity", "slab": {"atoms": 48, "thickness_A": 13.5, "surface_cell": {"a": 9.56, "b": 9.56, "gamma": 90.0}}}, "values": {"mean_surface_energy_J_per_m2": 1.27, "work_function_eV": [3.48, 3.37], "mean_tensile_surface_stress_averaged_over_directions_N_per_m": 0.6, "outer_atoms_move_out_from_slab_middle_A": [{"Al": -0.38}, {"Rh": -0.24}]}, "ground_state": {"method": "r²SCAN", "program": "dft", "energy_above_hull_meV_per_atom": 0, "magnetic_order": "none"}, "notes_on_the_results": {"notes": ["The cut breaks 19.7 Y–Y (3.45 to 3.68 Å), 13.1 Y–Al (3.31 to 3.44 Å) and 6.6 Y–Rh (2.80 to 3.45 Å) bonds per nm², for the two new faces together.", "Another cut of this face gives 1.3 J/m², as the mean of its two sides."]}, "run_times": {"this_property": ["The learned potential PET-OMat, first guess at the structure, which DFT may not use (24 atoms): 11 s on 4 vCPUs (Intel Xeon).", "The learned potential PET-OMat, screening and relaxations of candidate slabs, 4 runs: from 70 s (at most 112 atoms, 1 face) to 3.5 min (at most 112 atoms, 8 faces) on 16 vCPUs (AMD EPYC), summing to 8.1 min.", "r²SCAN relaxation in a fixed cell, 6 runs (cell with vacuum): from 37 s (48 atoms, 16 k-points, 5 steps) to 3.6 min (72 atoms, 12 k-points, 7 steps) on 16 vCPUs (AMD EPYC), summing to 11 min.", "r²SCAN single point, 9 runs: from 48 s (48 atoms, 36 k-points, cell with vacuum) to 3.4 min (72 atoms, 24 k-points, cell with vacuum) on 16 vCPUs (AMD EPYC), summing to 14 min.", "Together these used 9.0 vCPU-hours.", "These runs were for 6 cuts of its faces together."]}}